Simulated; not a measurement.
{"what": "Modifying a surface, as before an etch: added N, on bare Si(111), with adatoms and rest atoms (2×2)", "coverage": "12 N atoms in the cell, which is 7.8 per nm², or 1 for each (1×1) cell of the unreconstructed face", "series": "The coverage changes, through 2, 4, 6, 12, 18 and 24 in the cell.", "method": "Plane-wave PAW DFT in our DFT code, with a smooth cutoff centred on 570 eV, a Γ-centred 3×3 mesh, a dipole correction, and Gaussian smearing of 0.02 eV, extrapolated to zero. Slabs and gases were relaxed in r²SCAN+rVV10. RPBE, rev-vdW-DF2 and HSE06 are single points on the r²SCAN+rVV10 structures and lattice, and of those only rev-vdW-DF2 has dispersion. The cell keeps the untreated lattice, so a modified layer can be strained. Energies have no zero-point, thermal or spin–orbit terms, and none is a barrier. Each slab's energy had a search for lower electronic states, spin-polarised ones included (a lighter one in HSE06). Each gas is the lowest of a few shapes, in each functional's own lowest spin, which needn't be the measured ground state.", "starting_surface": "H₁₂Si₇₅, over 153.5 Å². The slab was cut from the bulk crystal, with 3 bilayers, adatoms on T4 sites and an H-capped back. The lowest bilayer and its H are held. The (2×2) pattern is a model of the real face's larger 7×7 reconstruction.", "search": "Basin hopping with short anneals, on the learned potentials PET-MAD-XS and PET-MAD-S (1.6), which have no spin, tried 12,115 structures, with the added atoms on the surface, in its bonds and beneath it. From the lowest, 400 more were tried on another learned potential. The surface's own atoms could move, but none was added or lost. A structure didn't count if a molecule had come off, if two like added atoms had bonded, if one lay among the held atoms, or if it stood over 6 Å above the starting top. DFT calculated 20 of them and relaxed 11, with PET-MAD-S choosing the optimiser's steps. The lowest in this cell needn't be the real surface's form, nor one that it can reach.", "known_errors": "This kind's check against measurements passed for structures, and missed for energies and levels. In r²SCAN+rVV10, 25 bond lengths of adatoms on metals, Si and Ge were off by a mean 1.3% (0.03 Å), and the commonest site was right in all 30 layers, though for I on Ni(100) the lowest structure was a rebuilt one, and not the measured overlayer. It overbound H, O, Cl and I on metals by a mean 12% of the bond to the free atom (0.41 eV in 14 cases, against a mark of 8%), and by 28% in the four with a halogen. On those 14, rev-vdW-DF2 erred by 12% and RPBE by 5%. They take the lowest calculated coverage, which can be below the measured one. In r²SCAN+rVV10, eight changes of a work function, ionisation energy or electron affinity were off by a mean 38% (0.51 eV, against a mark of 25%), and 11 of 12 measured signs were right. The largest error was 87% (2.6 eV), for O on diamond, where the search found a rebuilt layer that the real surface needn't have. No binding energy was checked on a semiconductor. Against nine measured enthalpies of reactions among main-group gases, the bare electronic energies were off by a mean 2% (0.16 eV) in r²SCAN+rVV10, 8% in RPBE, 5% in rev-vdW-DF2 and 2% in HSE06. Against four of tungsten's fluorides, which also lack spin–orbit coupling, r²SCAN+rVV10 overbound by a mean 7% (0.9 eV). Removal energies haven't been checked against measurements, and aren't etch rates. They can jump by several eV between coverages, with how well the hole heals. Of about 1,600 whose remaining atoms another calculation also reached, a fifth were over 10% lower with the rest in its lowest known form. RPBE's removal energies can be far below the others'. In one test each on Si, TiN and HfO₂, relaxing the slabs in RPBE at its own volume raised them by 1, 5 and 19% (up to 0.65 eV), which closed under a fifth of that difference. A second search, twice as hard and from another seed, ended over 0.05 eV a cell above or below the first in 3 of 78 plain overlayers, and in 33 of 76 rebuilt layers. Those 33 differed by a median 3% of the mean reaction energy (0.04 eV), and four by over 10%. On the same structures and one k-point, VASP differed from our DFT code by a mean 0.7% in both 173 reaction energies (0.01 eV) and 100 removal energies (0.03 eV). Lower structures can still have been missed. A rebuilt layer's shift of levels depends on the structure that its search ended in, which all the methods share. In 76 such layers a second search moved it by a mean 22% (0.24 eV) in r²SCAN+rVV10, and by up to 2 eV, with a change of sign. It moved 78 plain overlayers' shifts by a mean 4%, and seven of those by 0.05 to 0.5 eV.", "lowest_structure_in_r²SCAN+rVV10": "Back bonds broken in the cell: 20. Added atoms that lie beneath a neighbour: 3. Atoms other than H, N, O, S and halogens that lie over 1.2 Å from the starting places that they best match: 10 Si (up to 2.0 Å). With so many moved, another matching of the atoms could give far fewer broken and new bonds. New bonds among the surface's own atoms: 1 Si–Si.", "reaction_energies_eV (negative is downhill)": [{"reaction": "1/2 N₂(g) → N(surface)", "mean_from_the_starting_surface": {"r²SCAN+rVV10": -1.5, "RPBE": -0.88, "rev-vdW-DF2": -1.31, "HSE06": -1.32}, "methods_on_its_sign": "they agree", "mean_from_6_to_12_in_the_cell": {"r²SCAN+rVV10": -1.57, "RPBE": -0.97, "rev-vdW-DF2": -1.42, "HSE06": -1.39}}, {"reaction": "N(g) → N(surface)", "mean_from_the_starting_surface": {"r²SCAN+rVV10": -6.29, "RPBE": -5.94, "rev-vdW-DF2": -6.47, "HSE06": -6.22}, "methods_on_its_sign": "they agree"}, {"reaction": "NH₃(g) → N(surface) + 3/2 H₂(g)", "mean_from_the_starting_surface": {"r²SCAN+rVV10": -0.5, "RPBE": -0.07, "rev-vdW-DF2": -0.47, "HSE06": -0.21}, "methods_on_its_sign": "they agree"}], "taking_off_an_atom": {"about": "The energy to take one atom of the surface into the gas, alone or with ligands from within 5 Å. PET-MAD-S ranked up to 12 unlike atoms that have enough within that reach, mostly with only their own and the nearest others, and DFT relaxed what the easiest of those left behind. That had no further search, so each value is an upper bound on its reaction's energy in this cell. A lone atom was taken from a modified site. Bonds and moves are net changes, since a like atom can drop into the hole. Only these products were tried.", "from_this_surface": [{"leaves_as": "Si(g)", "its_unpaired_electrons_in_r²SCAN+rVV10": 2, "energy_eV": {"r²SCAN+rVV10": 4.9, "RPBE": 4.18, "rev-vdW-DF2": 4.56, "HSE06": 4.61}, "methods_on_the_sign": "they agree", "bonds_cut": {"Si–Si": 4}, "atoms_tried": 12, "largest_move_of_the_rest_Å": 1.05}], "from_the_starting_surface": [{"leaves_as": "Si(g)", "its_unpaired_electrons_in_r²SCAN+rVV10": 2, "energy_eV": {"r²SCAN+rVV10": 5.23, "RPBE": 4.85, "rev-vdW-DF2": 5.2, "HSE06": 5.11}, "methods_on_the_sign": "they agree", "bonds_cut": {"Si–Si": 4}, "atoms_tried": 5, "largest_move_of_the_rest_Å": 0.53}]}, "the_modified_layer": {"about": "All in r²SCAN+rVV10, as means over each group. For the surface's own atoms, two numbers are the values before and after the modification. Bonds are judged by distance. A back bond joins two of the starting surface's atoms, other than H and terminal groups, and counts as broken once it's 25% longer or another atom has gone into it. ICOHP (more negative for a stronger covalent bond, and not a bond energy) and the bond order ICOBI come from our DFT code's own, still provisional projection, and compare only between bonds of the same elements. Bader's charges are left out where their basins are in doubt. Löwdin's depend on the projection, and show only trends.", "added_atoms": [{"atoms": "8 N, bonded to 3 Si", "height_over_those_Å": 0.33, "Bader_charge_e": -2.36, "Löwdin_charge_e": -0.95, "N–Si": {"length_Å": 1.757, "range_Å": [1.67, 1.83], "ICOHP_eV": -7.62, "ICOBI": 0.8}}, {"atoms": "3 N, bonded to 3 Si, with at least one of those over 0.6 Å above it", "height_over_those_Å": -0.21, "Bader_charge_e": -2.36, "Löwdin_charge_e": -0.97, "N–Si": {"length_Å": 1.754, "range_Å": [1.73, 1.8], "ICOHP_eV": -7.47, "ICOBI": 0.8}}, {"atoms": "1 N, bonded to 2 Si", "height_over_those_Å": 0.2, "Bader_charge_e": -2.18, "Löwdin_charge_e": -0.91, "N–Si": {"length_Å": 1.65, "range_Å": [1.6, 1.7], "ICOHP_eV": -10.04, "ICOBI": 1.22}}], "lowest_and_highest_added_atom_over_the_starting_top_Å": [-2.61, -0.23], "mean_distance_to_the_nearest_like_added_atom_Å": {"N": 2.57}, "the_surface's_atoms": [{"atoms": "6 Si, bonded to 1 N of the added atoms", "rise_Å": 0.13, "Bader_charge_e": [0.01, null], "change_of_Löwdin_charge_e": 0.45, "back_bonds_an_atom": {"before": 4.0, "kept": 2.8, "broken": 1.2}, "kept_back_bonds": {"to": "Si", "length_Å": [2.392, 2.377], "ICOHP_eV": [-5.26, -5.41], "ICOBI": [0.898, 0.878]}}, {"atoms": "7 Si, bonded to 2 N of the added atoms", "rise_Å": 0.18, "Bader_charge_e": [0.03, 1.59], "change_of_Löwdin_charge_e": 0.91, "back_bonds_an_atom": {"before": 3.7, "kept": 1.7, "broken": 2.0, "new": {"Si": 0.1}}, "kept_back_bonds": {"to": "Si", "length_Å": [2.409, 2.386], "ICOHP_eV": [-4.72, -4.96], "ICOBI": [0.865, 0.805]}}, {"atoms": "1 Si, bonded to 3 N of the added atoms", "rise_Å": -0.15, "Bader_charge_e": [0.05, 2.34], "change_of_Löwdin_charge_e": 1.16, "back_bonds_an_atom": {"before": 4.0, "kept": 1.0, "broken": 3.0}, "kept_back_bonds": {"to": "Si", "length_Å": [2.409, 2.366], "ICOHP_eV": [-5.06, -5.48], "ICOBI": [0.848, 0.821]}}, {"atoms": "3 Si, bonded to 4 N of the added atoms", "rise_Å": 0.18, "Bader_charge_e": [0.15, 3.17], "change_of_Löwdin_charge_e": 1.53, "back_bonds_an_atom": {"before": 3.7, "kept": 0.0, "broken": 3.7}}], "broken_back_bonds_in_the_cell": 20}, "levels_eV": {"about": "The edges are the highest filled and lowest empty levels on the mesh, from the vacuum over the top face. The whole slab's are often states of its untreated back, so the upper half's take only levels with a third or more of their weight above about the starting slab's middle, and can jump by 1 eV or more as a level crosses that share. They are a thin slab's, which may be surface states, and aren't the bulk's ionisation energy or electron affinity.", "edges": {"r²SCAN+rVV10": {"before": {"whole_slab": [-5.07, -4.35], "upper_half": [-5.07, -4.35]}, "after": {"whole_slab": [-5.01, -4.71], "upper_half": [-5.01, -4.71]}}, "HSE06": {"before": {"whole_slab": [-5.21, -4.15], "upper_half": [-5.21, -4.15]}, "after": {"whole_slab": [-5.2, -4.54], "upper_half": [-5.2, -4.54]}}}, "rise_of_the_vacuum_level_over_the_held_atoms'_potential": {"r²SCAN+rVV10": 0.29, "RPBE": 0.27, "rev-vdW-DF2": 0.28, "HSE06": 0.36}}, "other_structures": {"others_that_r²SCAN+rVV10_relaxed_to_within_0.01_to_0.2_eV_a_cell": 1, "some_with_other_sites_or_bonds (which needn't be the next lowest)": [{"r²SCAN+rVV10_energy_above_this_one_eV_a_cell": 0.28, "added_atoms": "8 N bonded to 3 Si; 4 N bonded to 3 Si, with at least one of those over 0.6 Å above it. Broken bonds of the surface's own: 21. New ones: 1."}]}, "structure": {"about": "Relaxed in r²SCAN+rVV10, in Cartesian Å, and without its 36 deepest atoms.", "cell": [[13.315, 0.0, 0.0], [-6.657, 11.531, 0.0], [0.0, 0.0, 29.0]], "added": ["N 7.18 4.78 11.50", "N 6.92 10.16 11.41", "N 4.12 9.49 11.34", "N 8.28 7.44 10.93", "N 9.98 5.14 10.76", "N 6.02 2.18 10.65", "N 8.13 0.22 10.38", "N 8.77 2.62 10.36", "N 2.87 7.16 10.34", "N 5.92 7.41 10.28", "N 7.76 5.28 9.16", "N 7.66 9.67 9.12"], "others": ["Si 11.21 1.18 12.70", "Si 3.83 3.26 12.67", "Si -1.60 7.77 11.99", "Si 5.21 10.78 11.42", "Si 5.72 3.84 11.25", "Si 4.49 1.60 11.20", "Si -3.44 6.88 10.94", "Si 2.76 8.79 10.86", "Si 9.67 1.12 10.81", "Si -1.13 2.30 10.78", "Si 2.62 3.65 10.59", "Si -1.20 9.68 10.58", "Si -0.42 6.21 10.56", "Si 7.11 6.20 10.48", "Si 7.12 8.70 10.47", "Si 8.52 4.28 10.44", "Si -5.37 11.05 10.21", "Si -1.87 4.40 10.03", "Si -2.88 11.25 9.99", "Si 1.05 10.13 9.97", "Si 1.76 5.83 9.95", "Si 0.99 1.94 9.85", "Si 7.43 1.68 9.77", "Si 4.43 6.93 9.51", "Si 11.40 0.48 9.49", "Si -1.68 7.76 9.44", "Si 4.45 4.56 9.42", "Si -2.18 3.92 7.61", "Si -2.33 11.52 7.57", "Si 1.10 9.66 7.56", "Si 1.21 5.74 7.55", "Si 1.07 1.93 7.47", "Si 7.80 5.63 7.46", "Si 7.67 1.85 7.42", "Si 7.72 9.57 7.40", "Si 4.42 7.69 7.33", "Si 11.13 0.04 7.26", "Si 4.49 3.87 7.25", "Si -2.24 7.69 7.21", "Si 0.08 7.68 6.69", "Si 9.96 1.98 6.69", "Si 0.00 3.87 6.69", "Si 3.30 1.92 6.67", "Si -0.09 11.48 6.66", "Si 6.67 7.60 6.66", "Si 3.30 9.64 6.65", "Si 9.99 5.71 6.62", "Si -3.38 9.64 6.62", "Si -6.63 11.53 6.58", "Si 6.69 3.79 6.56", "Si 3.33 5.77 6.55"]}, "run_times": ["r²SCAN+rVV10 relaxation of the starting surface in our DFT code, with other functionals' single points (87 atoms): 509 s on 16 vCPUs (AMD EPYC).", "r²SCAN+rVV10 relaxations of a gas in our DFT code, with other functionals' single points, 5 runs (1 to 4 atoms): 29 to 470 s each on 8 vCPUs (AMD EPYC, Intel Xeon).", "relaxations with the treatment undone, on the learned potential PET-MAD-S (1.6): 46 s on 16 vCPUs (AMD EPYC 9755).", "r²SCAN+rVV10 relaxations of the surfaces that products leave behind, in our DFT code, with other functionals' single points, 2 runs (86 to 98 atoms): 1,273 to 2,700 s each on 16 vCPUs (AMD EPYC, Intel Xeon 6975P-C).", "HSE06 single points in our DFT code, from r²SCAN+rVV10's states, 2 runs (87 to 99 atoms): 68 s each on one H100.", "basin hopping on the learned potentials PET-MAD-XS and PET-MAD-S (1.6), 2 runs (99 atoms): 2,072 to 2,201 s each on 16 vCPUs (AMD EPYC).", "random changes to structures, with no calculation, 2 runs: 6 to 7 s each on 4 vCPUs (AMD EPYC).", "relaxations with a learned potential, and not DFT, 2 runs (99 atoms): 19 to 23 s each on one shared H100.", "r²SCAN+rVV10 relaxations of a coverage's candidates in our DFT code, with other functionals' single points (99 atoms): 5,193 s on 16 vCPUs (AMD EPYC)."]}